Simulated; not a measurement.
{"material": "amorphous Si₀.₈Al₀.₂O₀.₇₆N₀.₇₆ on Si₃Ge", "family": "amorphous insulators on silicon, germanium and other cubic channels", "design": {"channel": "Si3Ge", "host": "Si", "guest": "Al", "share": 0.2, "nitrogen": 0.5}, "what": "one periodic stack of amorphous Si₀.₈Al₀.₂O₀.₇₆N₀.₇₆ and Si₃Ge(001), with two interfaces", "formula": "Al12Ge24N52O52Si112", "method": "A stack is periodic, with two abrupt interfaces on Si₃Ge(001), and has no native oxide, interlayer, hydrogen or fixed charge. The insulator has just enough extra anions to take the electrons of the faces' cut bonds. The channel is an unstrained, ordered cell of eight atoms, and not a random alloy. The insulator was melted and quenched between the faces by the learned potential PET-MAD, with every mass set to 25 u, under restraints that keep the channel whole, its back bonds free of anions, the anions apart and the film unpolarised. Then r²SCAN relaxed it for up to about eight steps at one k-point, with the channel's inner planes held, and lined up the two sides by the potentials at their atoms. The insulator's edges are medians over 5 cells of the glass alone, which PET-MAD quenched and r²SCAN relaxed. They are from PBE0 with 1/ε∞ of exact exchange, in one snapshot of PET-MAD's zero-point and 300 K vibrations. The channel's edges are HSE06's at r²SCAN's lattice, with the valence edge raised as spin–orbit coupling raises r²SCAN's. The code is our DFT code, but for the channel's lattice and spin–orbit shift and the glass's ε∞, which are VASP's.", "check_against_measurements": {"summary": "This method failed its check, against internal photoemission from one group on 12 channels and photoemission from seven groups on silicon. Between channels, a change in the insulator's conduction edge over the channel's valence edge was 0.68 eV off (root mean square), where 0.5 was allowed and predicting no change gives 0.70. A change of insulator was 0.69 eV off for electrons, against 0.64, and 0.87 for holes, against 0.92. Without silica, both were about twice as far off as predicting no change. Against internal photoemission, the conduction edges of insulators other than silica lay 0.5 eV too low on silicon, on average, and 0.5 eV too high on germanium. Barriers for holes were 0.7 eV too high on average, and Al₂O₃'s and HfO₂'s on silicon 0.9 to 2.3 eV too high. Nine of the alloy channels weren't compared, SiGe among them. The channel's gap, which the barrier for electrons subtracts, is unchecked, as are the density, the permittivity and the bonds.", "properties": {}}, "caveats": ["The potential feels no long-range field, and it sets where the ions near the interface end up, and so the interface's dipole. Melting eight pairs again in r²SCAN moved their mean barriers by up to 0.7 eV, and the standard errors leave that out.", "A stack has a gap if r²SCAN gives it over 0.3 eV at its one k-point. The others are averaged in, and the mean is unsound if they are the majority.", "By our own rule, a cell is partly crystallised if its cations' strongest Bragg peak is over half a perfect crystal's. Glassy ones have 0.15 to 0.4 of it, and some lie between.", "The hybrid's gaps of these glasses can miss those of real films by about 2 eV either way. Silica's is 9.9 eV against a measured 8.9 (Afanas'ev and Stesmans, 2000)."], "against_photoemission": "This very pair wasn't compared. In the check's Si₀.₅₇Hf₀.₄₃O₁.₂₆N₀.₄₉ on Si, the insulator's conduction edge over the channel's valence edge is 0.38 eV above one group's measured value, and the barrier for holes is 0.60 eV above one group's measured value. Nitrogen moves the valence edge, and this design may miss by another amount.", "this_stack": {"electron_barrier_ev": null, "hole_barrier_ev": null, "r2scan_gap_at_one_k_point_ev": 0.228}, "mean_of_all_stacks": {"electron_barrier_ev": null, "hole_barrier_ev": null, "percent_with_a_gap": 0.0}, "partly_crystallised": false, "strongest_bragg_peak_of_the_cations": 0.171, "mean_atom_of_the_channel_faces": {"bonds_to_insulator_anions": 1.938, "bonds_to_insulator_cations": 0.25, "bonds_along_the_face": 0.0, "share_with_under_four_bonds": 0.062}, "largest_force_left_ev_angstrom": 0.1, "quench_ps": 13.8, "structure_from_learned_potential": {"lattice_angstrom": [[10.99, 0.0, 0.0], [0.0, 10.99, 0.0], [0.0, 0.0, 31.466]], "sites_fractional": [["Si", 0.9759, 0.9856, 0.4393], ["Si", 0.2868, 0.278, 0.4381], ["Si", 0.0804, 0.547, 0.4421], ["Si", 0.2887, 0.7585, 0.4365], ["Si", 0.4649, 0.9851, 0.4367], ["Si", 0.7477, 0.2042, 0.436], ["Si", 0.5105, 0.4824, 0.4324], ["Si", 0.7799, 0.7718, 0.4378], ["Ge", 0.1433, 0.3851, 0.3946], ["Si", 0.3693, 0.1264, 0.3921], ["Ge", 0.1344, 0.8767, 0.399], ["Si", 0.4, 0.6306, 0.3908], ["Ge", 0.6438, 0.3583, 0.3945], ["Si", 0.8873, 0.1213, 0.3908], ["Ge", 0.6271, 0.8803, 0.3969], ["Si", 0.9032, 0.6324, 0.4], ["Si", 0.0086, 0.2589, 0.3508], ["Ge", 0.2469, 0.0017, 0.3491], ["Si", 0.0087, 0.7548, 0.3512], ["Ge", 0.2615, 0.5102, 0.3481], ["Si", 0.5015, 0.2457, 0.3495], ["Ge", 0.7497, 0.0026, 0.3487], ["Si", 0.5122, 0.7585, 0.3482], ["Ge", 0.7679, 0.5047, 0.3532], ["Si", 0.1236, 0.1264, 0.3056], ["Si", 0.3764, 0.3736, 0.3056], ["Si", 0.1236, 0.6264, 0.3056], ["Si", 0.3764, 0.8736, 0.3056], ["Si", 0.6236, 0.1264, 0.3056], ["Si", 0.8764, 0.3736, 0.3056], ["Si", 0.6236, 0.6264, 0.3056], ["Si", 0.8764, 0.8736, 0.3056], ["Si", 0.9986, 0.0014, 0.2629], ["Si", 0.2514, 0.2486, 0.2629], ["Si", 0.9986, 0.5014, 0.2629], ["Si", 0.2514, 0.7486, 0.2629], ["Si", 0.4986, 0.0014, 0.2629], ["Si", 0.7514, 0.2486, 0.2629], ["Si", 0.4986, 0.5014, 0.2629], ["Si", 0.7514, 0.7486, 0.2629], ["Ge", 0.1236, 0.3736, 0.2193], ["Si", 0.3764, 0.1264, 0.2193], ["Ge", 0.1236, 0.8736, 0.2193], ["Si", 0.3764, 0.6264, 0.2193], ["Ge", 0.6236, 0.3736, 0.2193], ["Si", 0.8764, 0.1264, 0.2193], ["Ge", 0.6236, 0.8736, 0.2193], ["Si", 0.8764, 0.6264, 0.2193], ["Si", 0.9986, 0.2486, 0.1746], ["Ge", 0.2514, 0.0014, 0.1746], ["Si", 0.9986, 0.7486, 0.1746], ["Ge", 0.2514, 0.5014, 0.1746], ["Si", 0.4986, 0.2486, 0.1746], ["Ge", 0.7514, 0.0014, 0.1746], ["Si", 0.4986, 0.7486, 0.1746], ["Ge", 0.7514, 0.5014, 0.1746], ["Si", 0.1236, 0.1264, 0.131], ["Si", 0.3764, 0.3736, 0.131], ["Si", 0.1236, 0.6264, 0.131], ["Si", 0.3764, 0.8736, 0.131], ["Si", 0.6236, 0.1264, 0.131], ["Si", 0.8764, 0.3736, 0.131], ["Si", 0.6236, 0.6264, 0.131], ["Si", 0.8764, 0.8736, 0.131], ["Si", 0.9976, 0.0032, 0.0871], ["Si", 0.2483, 0.2506, 0.0868], ["Si", 0.9955, 0.5063, 0.0898], ["Si", 0.254, 0.7479, 0.0854], ["Si", 0.4937, 0.0034, 0.0881], ["Si", 0.742, 0.2535, 0.0919], ["Si", 0.4937, 0.5068, 0.0862], ["Si", 0.7449, 0.7556, 0.0871], ["Ge", 0.1165, 0.3797, 0.0458], ["Si", 0.3755, 0.1284, 0.043], ["Ge", 0.1178, 0.8705, 0.0428], ["Si", 0.3908, 0.6404, 0.0368], ["Ge", 0.6052, 0.3592, 0.0472], ["Si", 0.87, 0.1424, 0.0493], ["Ge", 0.6064, 0.8724, 0.0421], ["Si", 0.8792, 0.6374, 0.0463], ["Si", 0.9546, 0.2923, 0.0047], ["Ge", 0.2625, 0.9853, 0.0006], ["Si", 0.0179, 0.7281, 0.9957], ["Ge", 0.236, 0.52, 0.0027], ["Si", 0.5089, 0.2252, 0.9935], ["Ge", 0.7223, 0.0314, 0.0098], ["Si", 0.4833, 0.7935, 0.9809], ["Ge", 0.7503, 0.4891, 0.0149], ["N", 0.1587, 0.7805, 0.7113], ["O", 0.0716, 0.204, 0.8921], ["N", 0.1675, 0.7558, 0.8043], ["Si", 0.6356, 0.6809, 0.6056], ["N", 0.1806, 0.6318, 0.5544], ["Si", 0.6212, 0.0583, 0.5072], ["O", 0.8191, 0.5992, 0.7235], ["Si", 0.2448, 0.0547, 0.7888], ["N", 0.5805, 0.7542, 0.9357], ["Al", 0.3557, 0.4075, 0.8021], ["Si", 0.7229, 0.5854, 0.6841], ["O", 0.5441, 0.0209, 0.6462], ["N", 0.4924, 0.5385, 0.9076], ["Al", 0.0897, 0.7481, 0.5844], ["O", 0.0944, 0.1484, 0.5527], ["Si", 0.6523, 0.9382, 0.8034], ["N", 0.5064, 0.2312, 0.704], ["N", 0.3926, 0.8597, 0.4632], ["O", 0.9371, 0.709, 0.5745], ["O", 0.3251, 0.4765, 0.519], ["N", 0.2136, 0.2429, 0.4814], ["Si", 0.1782, 0.1111, 0.6666], ["O", 0.511, 0.3099, 0.5327], ["O", 0.346, 0.1086, 0.7551], ["O", 0.9951, 0.5626, 0.7834], ["N", 0.6962, 0.4541, 0.8266], ["N", 0.0455, 0.0813, 0.6366], ["N", 0.1935, 0.0493, 0.9518], ["N", 0.9219, 0.0265, 0.7103], ["Si", 0.0588, 0.4288, 0.7936], ["Si", 0.8751, 0.9061, 0.9335], ["O", 0.3201, 0.3474, 0.7472], ["O", 0.9879, 0.7052, 0.8664], ["O", 0.5557, 0.1987, 0.8724], ["O", 0.5145, 0.0885, 0.4724], ["Si", 0.9385, 0.2596, 0.8687], ["Si", 0.1446, 0.5589, 0.9291], ["N", 0.4109, 0.369, 0.4503], ["O", 0.8674, 0.1393, 0.8512], ["O", 0.2078, 0.1625, 0.8189], ["Si", 0.0334, 0.0408, 0.5836], ["N", 0.4561, 0.2851, 0.6131], ["N", 0.7825, 0.0354, 0.6362], ["Si", 0.4575, 0.6248, 0.8631], ["N", 0.8847, 0.4587, 0.5918], ["O", 0.8521, 0.3277, 0.9023], ["Si", 0.1889, 0.6549, 0.6805], ["N", 0.7018, 0.6261, 0.559], ["N", 0.946, 0.7744, 0.9503], ["Si", 0.5369, 0.7292, 0.7493], ["N", 0.3887, 0.0389, 0.8907], ["N", 0.4034, 0.7652, 0.8468], ["N", 0.6916, 0.434, 0.6691], ["Si", 0.8899, 0.6526, 0.7654], ["Si", 0.5657, 0.2468, 0.5762], ["N", 0.7486, 0.139, 0.4877], ["Si", 0.8735, 0.4504, 0.9297], ["Al", 0.3873, 0.4088, 0.9225], ["O", 0.9496, 0.1701, 0.7748], ["Si", 0.6547, 0.8009, 0.8906], ["Al", 0.1713, 0.2851, 0.8517], ["Si", 0.5699, 0.3778, 0.6974], ["N", 0.0097, 0.3458, 0.8346], ["O", 0.7173, 0.695, 0.4759], ["O", 0.2345, 0.2537, 0.6566], ["Si", 0.6776, 0.9316, 0.6533], ["O", 0.0715, 0.3692, 0.7476], ["N", 0.7843, 0.5779, 0.9169], ["O", 0.8739, 0.8812, 0.4533], ["O", 0.9672, 0.0118, 0.9195], ["Si", 0.1443, 0.1281, 0.5026], ["O", 0.4101, 0.53, 0.8288], ["Si", 0.8384, 0.9176, 0.7359], ["Al", 0.264, 0.2796, 0.5994], ["O", 0.1197, 0.1674, 0.7119], ["Si", 0.1315, 0.7424, 0.8602], ["Si", 0.6769, 0.597, 0.8165], ["O", 0.0079, 0.5062, 0.9173], ["N", 0.563, 0.5077, 0.4848], ["N", 0.5081, 0.5933, 0.6176], ["Si", 0.0293, 0.0894, 0.7425], ["Si", 0.4196, 0.2342, 0.7482], ["O", 0.2029, 0.4222, 0.8158], ["Si", 0.8395, 0.6087, 0.589], ["N", 0.1267, 0.9151, 0.5771], ["N", 0.4492, 0.2664, 0.946], ["N", 0.1227, 0.9815, 0.765], ["Al", 0.1903, 0.3671, 0.7119], ["N", 0.6034, 0.0872, 0.5624], ["Si", 0.0933, 0.8226, 0.7586], ["Si", 0.2039, 0.5618, 0.5089], ["O", 0.7728, 0.9631, 0.9626], ["N", 0.302, 0.0175, 0.6739], ["N", 0.8813, 0.07, 0.5617], ["Si", 0.1792, 0.5322, 0.5962], ["Si", 0.6286, 0.6308, 0.5112], ["O", 0.0761, 0.4896, 0.4915], ["Al", 0.5195, 0.9524, 0.5926], ["Si", 0.4267, 0.1845, 0.8999], ["Al", 0.4415, 0.9366, 0.8511], ["O", 0.5685, 0.6235, 0.7825], ["O", 0.628, 0.5438, 0.9808], ["N", 0.711, 0.2615, 0.594], ["O", 0.0065, 0.2057, 0.9679], ["Al", 0.4344, 0.1339, 0.6624], ["O", 0.7298, 0.8885, 0.7], ["O", 0.3442, 0.7092, 0.6721], ["N", 0.7644, 0.6467, 0.6363], ["N", 0.3917, 0.7862, 0.7513], ["O", 0.3288, 0.2971, 0.8789], ["O", 0.7937, 0.6769, 0.8037], ["O", 0.2966, 0.1145, 0.5871], ["Al", 0.2775, 0.9422, 0.9186], ["O", 0.5398, 0.0409, 0.8069], ["O", 0.5022, 0.7062, 0.5211], ["N", 0.1304, 0.6428, 0.6314], ["O", 0.3082, 0.4567, 0.6087], ["N", 0.8026, 0.8258, 0.8928], ["O", 0.1993, 0.5206, 0.6992], ["O", 0.8814, 0.2477, 0.6607], ["N", 0.6196, 0.8346, 0.6147], ["Si", 0.6225, 0.5939, 0.9331], ["N", 0.8625, 0.4025, 0.9814], ["Al", 0.7959, 0.3572, 0.6322], ["N", 0.1279, 0.6337, 0.9771], ["Si", 0.4638, 0.8452, 0.5131], ["O", 0.3219, 0.944, 0.8109], ["Si", 0.4483, 0.444, 0.6261], ["N", 0.5846, 0.6717, 0.7004], ["O", 0.6167, 0.4174, 0.7442], ["Si", 0.7531, 0.1124, 0.5897], ["N", 0.7019, 0.219, 0.7966], ["O", 0.6188, 0.1307, 0.9834], ["Si", 0.8302, 0.133, 0.8014], ["N", 0.1245, 0.3836, 0.5812], ["N", 0.3967, 0.9048, 0.5575], ["O", 0.1783, 0.862, 0.8848], ["O", 0.6197, 0.8385, 0.7695], ["N", 0.2493, 0.4593, 0.947], ["N", 0.4839, 0.2884, 0.7962], ["N", 0.4457, 0.4648, 0.6801], ["Si", 0.8885, 0.6976, 0.9055], ["Si", 0.4474, 0.4104, 0.5018], ["N", 0.786, 0.9887, 0.7847], ["N", 0.0029, 0.0832, 0.4813], ["O", 0.2362, 0.0138, 0.5094], ["N", 0.2028, 0.6451, 0.4614], ["Al", 0.3061, 0.8596, 0.7021], ["Si", 0.3212, 0.7897, 0.8007], ["Si", 0.2634, 0.9853, 0.56], ["Si", 0.9049, 0.1028, 0.6625], ["Si", 0.6455, 0.3637, 0.7902], ["Si", 0.0661, 0.1116, 0.9353], ["O", 0.604, 0.9098, 0.5082], ["O", 0.9232, 0.2927, 0.5258], ["O", 0.1951, 0.6259, 0.8858], ["O", 0.6192, 0.6762, 0.859], ["Si", 0.9824, 0.3777, 0.5628], ["N", 0.9367, 0.7997, 0.7528], ["Si", 0.893, 0.1472, 0.5139], ["N", 0.3622, 0.8789, 0.9667], ["Si", 0.57, 0.1816, 0.8225], ["Si", 0.4666, 0.6198, 0.6705], ["O", 0.6114, 0.9049, 0.855]]}, "structure_after_r2scan": {"lattice_angstrom": [[10.99, 0.0, 0.0], [0.0, 10.99, 0.0], [0.0, 0.0, 31.466]], "sites_fractional": [["Si", 0.9739, 0.9762, 0.4385], ["Si", 0.2815, 0.27, 0.4383], ["Si", 0.0728, 0.5408, 0.4424], ["Si", 0.285, 0.7484, 0.4358], ["Si", 0.462, 0.9765, 0.4352], ["Si", 0.746, 0.1958, 0.4348], ["Si", 0.5073, 0.4727, 0.4314], ["Si", 0.7778, 0.7656, 0.4374], ["Ge", 0.1396, 0.3806, 0.3956], ["Si", 0.3661, 0.1211, 0.3923], ["Ge", 0.1334, 0.8705, 0.399], ["Si", 0.3982, 0.6237, 0.3906], ["Ge", 0.6412, 0.3523, 0.3931], ["Si", 0.8915, 0.1165, 0.3904], ["Ge", 0.6257, 0.8748, 0.397], ["Si", 0.9013, 0.6287, 0.3997], ["Si", 0.0079, 0.2581, 0.35], ["Ge", 0.2445, 0.9985, 0.3486], ["Si", 0.0062, 0.7522, 0.3507], ["Ge", 0.2579, 0.5065, 0.3481], ["Si", 0.4974, 0.2411, 0.349], ["Ge", 0.7469, 0.0019, 0.3491], ["Si", 0.5086, 0.7544, 0.3481], ["Ge", 0.7665, 0.5019, 0.3529], ["Si", 0.1236, 0.1264, 0.3056], ["Si", 0.3764, 0.3736, 0.3056], ["Si", 0.1236, 0.6264, 0.3056], ["Si", 0.3764, 0.8736, 0.3056], ["Si", 0.6236, 0.1264, 0.3056], ["Si", 0.8764, 0.3736, 0.3056], ["Si", 0.6236, 0.6264, 0.3056], ["Si", 0.8764, 0.8736, 0.3056], ["Si", 0.9986, 0.0014, 0.2629], ["Si", 0.2514, 0.2486, 0.2629], ["Si", 0.9986, 0.5014, 0.2629], ["Si", 0.2514, 0.7486, 0.2629], ["Si", 0.4986, 0.0014, 0.2629], ["Si", 0.7514, 0.2486, 0.2629], ["Si", 0.4986, 0.5014, 0.2629], ["Si", 0.7514, 0.7486, 0.2629], ["Ge", 0.1236, 0.3736, 0.2193], ["Si", 0.3764, 0.1264, 0.2193], ["Ge", 0.1236, 0.8736, 0.2193], ["Si", 0.3764, 0.6264, 0.2193], ["Ge", 0.6236, 0.3736, 0.2193], ["Si", 0.8764, 0.1264, 0.2193], ["Ge", 0.6236, 0.8736, 0.2193], ["Si", 0.8764, 0.6264, 0.2193], ["Si", 0.9986, 0.2486, 0.1746], ["Ge", 0.2514, 0.0014, 0.1746], ["Si", 0.9986, 0.7486, 0.1746], ["Ge", 0.2514, 0.5014, 0.1746], ["Si", 0.4986, 0.2486, 0.1746], ["Ge", 0.7514, 0.0014, 0.1746], ["Si", 0.4986, 0.7486, 0.1746], ["Ge", 0.7514, 0.5014, 0.1746], ["Si", 0.1236, 0.1264, 0.131], ["Si", 0.3764, 0.3736, 0.131], ["Si", 0.1236, 0.6264, 0.131], ["Si", 0.3764, 0.8736, 0.131], ["Si", 0.6236, 0.1264, 0.131], ["Si", 0.8764, 0.3736, 0.131], ["Si", 0.6236, 0.6264, 0.131], ["Si", 0.8764, 0.8736, 0.131], ["Si", 0.9971, 0.003, 0.0874], ["Si", 0.2468, 0.2508, 0.0871], ["Si", 0.9944, 0.5062, 0.0898], ["Si", 0.2524, 0.7482, 0.0852], ["Si", 0.4924, 0.0032, 0.0884], ["Si", 0.7416, 0.2524, 0.0915], ["Si", 0.4934, 0.5061, 0.0864], ["Si", 0.744, 0.7556, 0.0874], ["Ge", 0.1138, 0.3778, 0.0458], ["Si", 0.3712, 0.1264, 0.0431], ["Ge", 0.1127, 0.868, 0.0423], ["Si", 0.3881, 0.6374, 0.0362], ["Ge", 0.6004, 0.3558, 0.0467], ["Si", 0.8689, 0.139, 0.0486], ["Ge", 0.6032, 0.8696, 0.0423], ["Si", 0.8742, 0.6349, 0.0459], ["Si", 0.9534, 0.2898, 0.0049], ["Ge", 0.2594, 0.9816, 0.0011], ["Si", 0.0127, 0.723, 0.9958], ["Ge", 0.2327, 0.517, 0.003], ["Si", 0.5046, 0.219, 0.9934], ["Ge", 0.7189, 0.0283, 0.0107], ["Si", 0.4789, 0.7888, 0.9818], ["Ge", 0.7453, 0.4859, 0.0153], ["N", 0.1486, 0.7624, 0.7116], ["O", 0.0626, 0.1914, 0.891], ["N", 0.1566, 0.7502, 0.8042], ["Si", 0.6264, 0.6724, 0.6043], ["N", 0.1749, 0.6194, 0.5546], ["Si", 0.6161, 0.0484, 0.5058], ["O", 0.8095, 0.59, 0.7228], ["Si", 0.236, 0.0459, 0.7869], ["N", 0.5725, 0.7466, 0.9353], ["Al", 0.3449, 0.3979, 0.8015], ["Si", 0.7144, 0.5752, 0.6828], ["O", 0.5321, 0.0164, 0.6442], ["N", 0.4849, 0.5304, 0.9069], ["Al", 0.0835, 0.7354, 0.5837], ["O", 0.0927, 0.1359, 0.5523], ["Si", 0.6421, 0.9296, 0.802], ["N", 0.4957, 0.2211, 0.7022], ["N", 0.3896, 0.8513, 0.4616], ["O", 0.9301, 0.7004, 0.5741], ["O", 0.3211, 0.4676, 0.5191], ["N", 0.2136, 0.2356, 0.4832], ["Si", 0.1712, 0.0917, 0.6649], ["O", 0.5072, 0.3005, 0.5305], ["O", 0.3384, 0.0998, 0.7541], ["O", 0.9837, 0.5577, 0.784], ["N", 0.6887, 0.4462, 0.8253], ["N", 0.0376, 0.0668, 0.6353], ["N", 0.1865, 0.0419, 0.9522], ["N", 0.9127, 0.0211, 0.7088], ["Si", 0.0454, 0.4236, 0.7952], ["Si", 0.8647, 0.8993, 0.9346], ["O", 0.3063, 0.3358, 0.7471], ["O", 0.979, 0.6991, 0.8664], ["O", 0.5453, 0.1917, 0.8709], ["O", 0.5095, 0.0796, 0.4715], ["Si", 0.9286, 0.2501, 0.8693], ["Si", 0.1389, 0.5531, 0.9295], ["N", 0.405, 0.3634, 0.4494], ["O", 0.8565, 0.1318, 0.8506], ["O", 0.1981, 0.1543, 0.8169], ["Si", 0.028, 0.0281, 0.5819], ["N", 0.4523, 0.2776, 0.6106], ["N", 0.7725, 0.0269, 0.6347], ["Si", 0.4493, 0.6158, 0.8622], ["N", 0.8789, 0.4502, 0.5897], ["O", 0.8458, 0.3186, 0.9039], ["Si", 0.1768, 0.6372, 0.6803], ["N", 0.6946, 0.6185, 0.5581], ["N", 0.9387, 0.7686, 0.9505], ["Si", 0.5268, 0.7188, 0.7482], ["N", 0.3807, 0.0296, 0.8904], ["N", 0.3949, 0.7564, 0.8459], ["N", 0.6855, 0.4229, 0.6681], ["Si", 0.8792, 0.6468, 0.7642], ["Si", 0.5611, 0.2385, 0.5738], ["N", 0.7442, 0.1282, 0.4861], ["Si", 0.8679, 0.4441, 0.9302], ["Al", 0.3799, 0.4004, 0.9219], ["O", 0.9419, 0.16, 0.7745], ["Si", 0.6466, 0.7933, 0.89], ["Al", 0.1616, 0.2748, 0.8509], ["Si", 0.5623, 0.3659, 0.6957], ["N", 0.0004, 0.3392, 0.8363], ["O", 0.7154, 0.687, 0.4753], ["O", 0.2458, 0.2215, 0.652], ["Si", 0.6647, 0.9262, 0.6519], ["O", 0.0498, 0.3597, 0.7499], ["N", 0.7776, 0.5708, 0.9172], ["O", 0.8705, 0.875, 0.4539], ["O", 0.9531, 0.0114, 0.9239], ["Si", 0.1414, 0.1187, 0.5016], ["O", 0.4002, 0.5201, 0.8283], ["Si", 0.8278, 0.9122, 0.7344], ["Al", 0.2586, 0.2631, 0.5954], ["O", 0.1115, 0.1668, 0.7093], ["Si", 0.1224, 0.7357, 0.8601], ["Si", 0.6689, 0.5894, 0.8155], ["O", 0.0018, 0.5006, 0.918], ["N", 0.5592, 0.4986, 0.4838], ["N", 0.5008, 0.5821, 0.6166], ["Si", 0.0209, 0.0843, 0.7405], ["Si", 0.4104, 0.2258, 0.7465], ["O", 0.1919, 0.4148, 0.815], ["Si", 0.8321, 0.6, 0.5877], ["N", 0.1218, 0.9026, 0.5758], ["N", 0.4429, 0.2579, 0.9455], ["N", 0.1145, 0.9744, 0.7623], ["Al", 0.1699, 0.3529, 0.7159], ["N", 0.5969, 0.078, 0.5607], ["Si", 0.0829, 0.8139, 0.7574], ["Si", 0.1999, 0.5525, 0.5086], ["O", 0.7592, 0.9489, 0.9641], ["N", 0.2909, 0.997, 0.6741], ["N", 0.8762, 0.0599, 0.5604], ["Si", 0.1707, 0.5185, 0.5958], ["Si", 0.6245, 0.6218, 0.5095], ["O", 0.0696, 0.4815, 0.4921], ["Al", 0.509, 0.9446, 0.5911], ["Si", 0.4179, 0.1754, 0.8994], ["Al", 0.4319, 0.9287, 0.85], ["O", 0.5591, 0.6149, 0.7821], ["O", 0.6214, 0.5359, 0.9804], ["N", 0.7057, 0.2523, 0.5918], ["O", 0.0131, 0.2113, 0.9674], ["Al", 0.4147, 0.1279, 0.6596], ["O", 0.7172, 0.8853, 0.6991], ["O", 0.333, 0.6907, 0.6722], ["N", 0.7555, 0.6367, 0.6351], ["N", 0.3809, 0.7731, 0.7508], ["O", 0.3179, 0.2873, 0.8787], ["O", 0.7834, 0.6719, 0.8027], ["O", 0.2992, 0.0988, 0.5836], ["Al", 0.2699, 0.9338, 0.9191], ["O", 0.53, 0.0325, 0.806], ["O", 0.4984, 0.6966, 0.5194], ["N", 0.1196, 0.6279, 0.6311], ["O", 0.2983, 0.4442, 0.6089], ["N", 0.7941, 0.82, 0.8935], ["O", 0.1843, 0.5014, 0.6987], ["O", 0.8768, 0.2385, 0.6573], ["N", 0.6076, 0.826, 0.6146], ["Si", 0.6146, 0.5863, 0.9327], ["N", 0.8588, 0.3988, 0.9823], ["Al", 0.7893, 0.3491, 0.6298], ["N", 0.1236, 0.6292, 0.9774], ["Si", 0.4606, 0.8349, 0.5109], ["O", 0.3123, 0.9354, 0.8098], ["Si", 0.4391, 0.433, 0.6246], ["N", 0.5756, 0.6607, 0.6996], ["O", 0.6089, 0.4064, 0.7427], ["Si", 0.7466, 0.1029, 0.5878], ["N", 0.6923, 0.2105, 0.7956], ["O", 0.6172, 0.1284, 0.9837], ["Si", 0.8209, 0.1248, 0.8006], ["N", 0.1172, 0.3697, 0.5805], ["N", 0.3912, 0.8908, 0.5552], ["O", 0.1695, 0.8542, 0.8854], ["O", 0.6077, 0.8302, 0.7683], ["N", 0.2443, 0.4542, 0.9474], ["N", 0.4742, 0.2809, 0.7948], ["N", 0.4388, 0.4528, 0.679], ["Si", 0.8806, 0.6915, 0.9057], ["Si", 0.4424, 0.4024, 0.5003], ["N", 0.7756, 0.9812, 0.7836], ["N", 0.0002, 0.0746, 0.4805], ["O", 0.2279, 0.9997, 0.507], ["N", 0.1966, 0.637, 0.4616], ["Al", 0.2959, 0.8415, 0.7011], ["Si", 0.3114, 0.7802, 0.8001], ["Si", 0.2582, 0.9706, 0.5571], ["Si", 0.8966, 0.0934, 0.6602], ["Si", 0.637, 0.3559, 0.7891], ["Si", 0.0601, 0.1067, 0.936], ["O", 0.6003, 0.9003, 0.507], ["O", 0.9182, 0.2816, 0.5243], ["O", 0.1868, 0.6193, 0.8856], ["O", 0.6119, 0.6671, 0.8587], ["Si", 0.9771, 0.3699, 0.5601], ["N", 0.9257, 0.7936, 0.7515], ["Si", 0.8891, 0.1361, 0.5124], ["N", 0.3576, 0.8748, 0.9675], ["Si", 0.5599, 0.1739, 0.8211], ["Si", 0.4587, 0.6068, 0.6695], ["O", 0.603, 0.8958, 0.8538]]}, "definitions": "The barrier for holes is the channel's valence edge less the insulator's, and that for electrons is the insulator's conduction edge less the channel's. By our own rule, the glass's valence edge passes over one filled level for every 20 anions, which in oxides usually puts it 0.2 to 0.7 eV under the highest, and with nitrogen can put it further. Its conduction edge passes over up to as many empty levels that are spread over fewer than ten atoms.", "notes_on_the_results": {"why_null": "Most of this design's stacks have no gap, so charge can cross their interfaces and pin the line-up. The mean barriers are left null, as are those of each stack with no gap."}, "run_times": ["r²SCAN and HSE06 on the channel's crystal in our DFT code (8 atoms): 120 s on 16 vCPUs (Intel Xeon).", "melt, quench and vibrations of the glass with PET-MAD, 6 runs (126 atoms): 1,090 to 1,171 s each on 4 vCPUs (Intel Xeon).", "r²SCAN relaxation of the glass in our DFT code, 5 runs (126 atoms): 115 to 308 s each on 16 vCPUs (AMD EPYC, Intel Xeon).", "levels of the glass in our DFT code, once with HSE06 and twice with dielectric-dependent PBE0, 5 runs (126 atoms): 149 to 231 s each on 16 vCPUs (AMD EPYC).", "r²SCAN relaxation of the glass in our DFT code, with no result: 765 s on 16 vCPUs (Intel Xeon).", "melt and quench of the insulator on the channel with PET-MAD, 10 runs (252 atoms): 1,099 to 1,524 s each on 16 vCPUs (AMD EPYC).", "r²SCAN relaxation of the stack in our DFT code, 10 runs (252 atoms): 132 to 512 s each on 16 vCPUs (AMD EPYC, Intel Xeon)."]}